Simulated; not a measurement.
{"formula": "YZrAs2", "space_group": "R-3m", "property": "surface energy and work function", "of": {"face": "(1 0 -1 4)", "termination": "YZrAs2, with YZrAs2 at 2.81 Å beneath it as cut"}, "method": {"name": "r²SCAN on a slab", "program": "dft", "known_error": "In our r²SCAN tests, work functions were 0.2 eV too low on average and up to 0.7 (37 faces of 16 crystals), and five elements' mean surface energies within 21% of measurement; compounds' are untested."}, "notes": ["The surface stress is rough: in our test on one face of a metal, it went from 0.8 to 1.9 N/m with the mesh and the thickness.", "The cut breaks 6.3 Y–As (2.87 Å) and 6.3 Zr–As (2.76 Å) bonds per nm², for the two new faces together.", "The slab is bare and stoichiometric. A learned potential (PET-OMat) chose its cut and starting positions, from which r²SCAN relaxed it. A reconstruction may have been missed, and no other thickness was tried."], "values": {"surface_energy_J_per_m2": 0.73, "work_function_eV": 3.51, "tensile_surface_stress_averaged_over_directions_N_per_m": 1.9, "outer_atoms_move_out_from_slab_middle_A": {"As": 0.13, "Zr": -0.24, "Y": -0.07}}, "structure": {"cell": {"a": 3.961, "c": 19.627}, "sites": [["Y", "3a", 0, 0, 0], ["Zr", "3b", 0, 0, 0.5], ["As", "6c", 0, 0, 0.2454]], "relaxed_in": "r²SCAN", "starting_structure": "a calculated one from the Alexandria database", "slab": {"atoms": 24, "thickness_A": 16.9, "surface_cell": {"a": 3.96, "b": 7.98, "gamma": 90.0}}}, "ground_state": {"method": "r²SCAN", "program": "dft", "energy_above_hull_meV_per_atom": 26, "magnetic_order": "none"}, "run_times": {"this_property": ["The learned potential PET-OMat, first guess at the structure, which DFT may not use (4 atoms): 8 s on 4 vCPUs (Intel Xeon).", "The learned potential PET-OMat, screening and relaxations of candidate slabs, 3 runs (at most 112 atoms): from 20 s (1 face) to 65 s (13 faces) on 16 vCPUs (AMD EPYC), summing to 2.1 min.", "r²SCAN relaxation in a fixed cell, 4 runs (cell with vacuum): from 22 s (16 atoms, 60 k-points, 5 steps) to 1.9 min (24 atoms, 50 k-points, 5 steps) on 16 vCPUs, summing to 5.3 min.", "r²SCAN single point, 6 runs: from 32 s (8 atoms, 1,120 k-points) to 1.8 min (40 atoms, 56 k-points, cell with vacuum) on 16 vCPUs (Intel Xeon), summing to 5.9 min.", "r²SCAN single point, 2 runs (4 atoms): 59 s (2,352 k-points) and 71 s (2,240 k-points) on 4 vCPUs (Intel Xeon).", "Together these used 3.7 vCPU-hours.", "These runs were for 4 cuts of its faces together."]}}